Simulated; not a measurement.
{"conductor": "RuAl (CsCl type)", "fault": "Ru-rich antiphase boundary on (2 1 0), with the vector 1/2[1 -1 1]", "series": ["Planar faults in RuAl (CsCl type)", "The transition-metal-rich antiphase boundary on (2 1 0), with the vector 1/2[1 -1 1], in CsCl type conductors"], "method_of_the_energies": "Plane-wave PAW DFT in our DFT code, at 0 K, without vibrations or spin–orbit coupling. The periodic cell has 58 atoms, and two faults about 20 Å apart, which an inversion makes alike. r²SCAN relaxed its atoms (to 0.015 eV/Å, on a coarser mesh, and without the program's test for saddles) and its third vector. The energies are single points on a mesh of 608 k-points in the whole zone, in 2 layers along the normal, with a Gaussian smearing of 0.15 eV extrapolated to none, and with the search for lower electronic states on. Those in PBEsol and RPBE are on r²SCAN's structures, scaled evenly to each method's own bulk volume. The plane waves fade out smoothly around 450 eV in r²SCAN, 450 eV in PBEsol and 450 eV in RPBE. The fault's energy is the excess over the perfect crystal, on the same k-points in the plane, so that much of their error cancels. This fault is off the crystal's composition, so its energy depends on the chemical potential of Al. It's given at that of elemental Al, the highest possible, at which the compound needn't be stable. It falls by 0.80 J/m² for each eV by which that potential is lower.", "method_of_the_resistance": "Landauer transmission at zero bias between two semi-infinite perfect crystals, from plane-wave PAW DFT in our DFT code, in r²SCAN, PBEsol and LAK (the meta-GGA of Lebeda, Aschebrock and Kümmel), all on one structure. The junction's potential comes from a slab of 74 atoms, with about 15 Å or more of each crystal, k-points that span 38 Å or more, a Gaussian smearing of 0.1 eV and no search for lower electronic states. The program then solved that slab again with Fermi–Dirac occupations at 300 K, on k-points that it chose for an error of 2% in the resistance (272 inequivalent ones in r²SCAN, where the table of runs counts the first run's). Each crystal's potential comes from a bulk run of its own. The plane waves fade out smoothly around 450 eV in r²SCAN, 360 eV in PBEsol and 570 eV in LAK. The conductance per area, G, is averaged over the electrons' energies at 300 K, with the atoms at rest, and is summed over 430 inequivalent k-points in r²SCAN, which the program refined. With G₁ and G₂ the perfect crystals' ballistic conductances, the specific resistance is 1/G − (1/G₁ + 1/G₂)/2, a formula that takes the arriving electrons' directions to be randomised. 1 fΩ m² is 10⁻¹⁵ Ω m². The junction is one fault of the periodic cell, cut midway to the next on each side, and not relaxed again.", "structure_found_by": "The crystal above a plane was moved by the vector, which has a part along the normal, so that atomic layers are missing or doubled there. The plane's place was chosen to leave it Ru-rich. r²SCAN relaxed that from a shaken start, in its smallest repeat. So it's the sharp fault, with no search for a wider or rebuilt one.", "tests": "For four faults in Cu, Ru and NiAl, a cell about 1.5 times as long, on finer meshes, changed the energy by under 1% and the resistance by under 3%. On 15 ordered grain boundaries in 11 conductors, 25 Å of each crystal in the slab changed the resistance by at most 0.5%. As a second code, SIESTA with TBtrans repeated 21 of our smaller general boundaries and faults in PBEsol, on the same structures and by the same formula. Of those, 9 had guests, and all were drawn at random. Our DFT code's whole resistance differed from SIESTA's by a median 0.9%, and by at most 19%.", "lab_check": "We found no usable measurement of the resistance of a boundary or fault in such a compound. On elemental metals' clean boundaries this method missed its lab check, as in earlier studies, since real polycrystals resisted up to several times as much. These energies haven't been compared with measurements.", "geometry": {"r²SCAN_lattice_constants_A": [2.983, 2.983, 2.983], "further_slide_as_it_relaxed_A": 0.1, "Al_atoms_beyond_the_formula's_per_nm2": -5.0}, "energy_at_the_chemical_potential_of_elemental_Al_J_m2": {"r²SCAN": 1.703, "PBEsol": 1.605, "RPBE": 1.545}, "resistance": {"r²SCAN": {"specific_resistance_fOhm_m2": 1.91, "conductance_per_fOhm_m2": 0.3762, "perfect_crystal's_ballistic_conductance_per_fOhm_m2": 1.34, "percent_of_channels_reflected": 71.9, "program's_estimate_of_the_k_sum's_error_in_the_conductance_percent": 1.4}, "PBEsol": {"specific_resistance_fOhm_m2": 1.78, "conductance_per_fOhm_m2": 0.3948, "perfect_crystal's_ballistic_conductance_per_fOhm_m2": 1.33, "percent_of_channels_reflected": 70.3, "program's_estimate_of_the_k_sum's_error_in_the_conductance_percent": 1.5}, "LAK": {"specific_resistance_fOhm_m2": 2.04, "conductance_per_fOhm_m2": 0.3582, "perfect_crystal's_ballistic_conductance_per_fOhm_m2": 1.33, "percent_of_channels_reflected": 73.1, "program's_estimate_of_the_k_sum's_error_in_the_conductance_percent": 1.4}}, "its_range_across_methods_as_percent_of_their_mean": 13.5, "resistivity_that_one_such_fault_across_a_line_every_10_nm_would_add_uOhm_cm": {"r²SCAN": 19.1, "PBEsol": 17.8, "LAK": 20.4}, "copper_by_the_same_methods": {"of": "the mean of six asymmetric high-angle grain boundaries", "specific_resistance_fOhm_m2": {"r²SCAN": 0.185, "PBEsol": 0.184, "LAK": 0.19}, "this_one's_over_that": {"r²SCAN": 10, "PBEsol": 9.7, "LAK": 11}}, "the_fault": {"about": "In r²SCAN, against the perfect crystal with as many atoms, so that the excess volume and the changes in pairs include the change of composition. An atom is disturbed if its dozen or so nearest neighbours lie, as a root mean square, over 0.26 Å from their places on either side, where one of the wrong element counts as missing.", "repeat's_area_A2": 19.9, "excess_volume_A3_per_A2": 0.16, "disturbed_atoms_per_nm2": 40.2, "thickness_of_their_layer_A": 5.0, "change_in_pairs_within_2.78_A_per_nm2": {"Al–Al": 0.0, "Al–Ru": -40.2, "Ru–Ru": 30.2}, "shortest_distances_A": {"Al–Al": {"here": 2.81, "in_the_bulk": 2.98}, "Al–Ru": {"here": 2.52, "in_the_bulk": 2.58}, "Ru–Ru": {"here": 2.6, "in_the_bulk": 2.98}}, "roomiest_hole's_distance_to_its_atoms_A": {"here": 1.74, "in_the_bulk": 1.67}}, "structure": {"repeat_in_the_plane_A": [[2.983, 0.0, 0.0], [0.0, 6.6703, 0.0]], "lower_crystal": {"fills_the_heights_below_A": -0.334, "vectors_A": [[-2.983, 0.0, 0.0], [0.0, -6.6703, 0.0], [0.0, 2.6681, 1.3341]], "atoms_A": [["Ru", 0.0, 0.0, 0.0], ["Al", -1.491, 0.667, 2.001]]}, "atoms_between_A": [["Ru", 0.0, 0.0, 0.0], ["Al", 1.491, 4.67, 0.67], ["Ru", 0.0, 2.665, 1.331], ["Al", 1.491, 0.663, 2.005], ["Ru", 0.0, 5.328, 2.671], ["Al", 1.491, 3.327, 3.337], ["Ru", 0.0, 1.325, 4.004], ["Al", 1.491, 6.002, 4.676], ["Ru", 0.0, 3.991, 5.333], ["Al", 1.491, 2.011, 5.996], ["Ru", -0.001, 0.03, 6.691], ["Al", 1.491, 4.693, 7.254], ["Ru", -0.001, 2.747, 8.112], ["Al", 1.491, 0.723, 8.601], ["Ru", -0.001, 5.34, 9.335], ["Ru", 1.491, 3.388, 10.172], ["Al", -0.001, 1.334, 10.905], ["Ru", 1.491, 5.981, 11.395], ["Al", -0.001, 4.035, 12.252], ["Ru", 1.491, 2.028, 12.815], ["Al", -0.001, 0.046, 13.51], ["Ru", 1.49, 4.737, 14.173], ["Al", -0.001, 2.726, 14.83], ["Ru", 1.49, 0.732, 15.502], ["Al", -0.001, 5.401, 16.169], ["Ru", 1.49, 3.399, 16.835], ["Al", -0.002, 1.395, 17.501], ["Ru", 1.49, 6.062, 18.175], ["Al", -0.002, 4.058, 18.836], ["Ru", 1.49, 2.057, 19.506]], "upper_crystal": {"fills_the_heights_above_A": 19.84, "vectors_A": [[-2.983, 0.0, 0.0], [0.0, -6.6703, 0.0], [0.0, 2.6681, 1.3341]], "atoms_A": [["Ru", 1.49, 2.057, 19.506], ["Al", -0.002, 2.724, 21.507]]}}, "run_times": ["r²SCAN relaxation of the bulk, in our DFT code, 2 runs (1 to 2 atoms): 5 to 8 s each on 16 vCPUs (AMD EPYC).", "r²SCAN relaxation of the faulted cell, in our DFT code (58 atoms): 10 s on one H100.", "r²SCAN single points of the grains' perfect crystals, in our DFT code, 2 runs (2 atoms): 9 to 16 s each on one H200.", "r²SCAN single point of the bicrystal, in our DFT code (58 atoms): 38 s on one H200.", "PBEsol relaxation of the bulk, in our DFT code, 2 runs (1 to 2 atoms): 5 to 6 s each on 16 vCPUs (AMD EPYC).", "PBEsol single point of the bicrystal, in our DFT code (58 atoms): 28 s on one H200.", "PBEsol single points of the grains' perfect crystals, in our DFT code (2 atoms): 17 s on one H200.", "RPBE relaxation of the bulk, in our DFT code, 2 runs (1 to 2 atoms): 6 s each on 16 vCPUs (AMD EPYC).", "RPBE single point of the bicrystal, in our DFT code (58 atoms): 28 s on one H200.", "RPBE single points of the grains' perfect crystals, in our DFT code (2 atoms): 15 s on one H200.", "r²SCAN single point of elemental Al, in our DFT code (1 atoms): 7 s on one H200.", "PBEsol single point of elemental Al, in our DFT code (1 atoms): 6 s on 16 vCPUs (AMD EPYC).", "RPBE single point of elemental Al, in our DFT code (1 atoms): 6 s on 16 vCPUs (AMD EPYC).", "r²SCAN transmission in our DFT code (74 atoms): 88 s on one H200.", "PBEsol transmission in our DFT code (74 atoms): 65 s on one H200.", "LAK transmission in our DFT code (74 atoms): 122 s on one H200."]}